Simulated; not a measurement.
{"formula": "C12H8O10P2W2", "space_group": "P-1", "property": "spin–orbit splittings at the band edges", "method": {"name": "r²SCAN with spin–orbit coupling", "program": "dft", "known_error": "In our tests on 11 semiconductors with no atom heavier than tellurium, r²SCAN's split-off energies were typically 5% under the measured ones (in Carrier and Wei, arXiv:cond-mat/0403409), while its gaps are usually too narrow, and its spin splittings have had only one test against measurement (Sakano et al., arXiv:1205.3005)."}, "notes": ["The bands, and so the gap, were made self-consistent with spin–orbit coupling, with no atom moved.", "The crystal has an inversion, which with time reversal keeps every level twofold, so no band's spins are split.", "Coordinates of k are in the reciprocal axes of the conventional cell.", "The remaining notes are on the crystal's structure and ground state.", "In a crystal of molecules, the gap in r²SCAN+rVV10 was typically 35 to 45% narrower than by G₀W₀ in our tests."], "structure": {"cell": {"a": 6.532, "b": 7.984, "c": 9.435, "alpha": 83.49, "beta": 75.37, "gamma": 75.43}, "sites": [["W", "2i", 0.1961, 0.2049, 0.2786], ["H", "2i", 0.2709, 0.7547, -0.0065], ["H", "2i", 0.2901, 0.1572, 0.9152], ["H", "2i", 0.2973, 0.7834, 0.1722], ["H", "2i", 0.4701, 0.6066, 0.0721], ["C", "2i", 0.0282, 0.9159, 0.7495], ["C", "2i", 0.0208, 0.2737, 0.4782], ["C", "2i", 0.0336, 0.4315, 0.1956], ["C", "2i", 0.3628, 0.9811, 0.3652], ["C", "2i", 0.385, 0.7422, 0.0629], ["C", "2i", 0.4227, 0.3297, 0.3015], ["P", "2i", 0.4108, 0.1351, 0.0231], ["O", "2i", 0.0593, 0.4391, 0.8479], ["O", "2i", 0.081, 0.683, 0.4077], ["O", "2i", 0.1566, 0.9822, 0.7674], ["O", "2i", 0.4568, 0.8562, 0.4141], ["O", "2i", 0.4523, 0.5979, 0.6863]], "relaxed_in": "r²SCAN+rVV10", "starting_structure": "a measured one from the Crystallography Open Database"}, "values": {"r²SCAN_gap_without_the_coupling_eV": 2.96, "r²SCAN_gap_with_the_coupling_eV": 2.92, "valence_top_at": "zone-boundary point k = (0.5, 0.5, 0)", "conduction_bottom_at": "near k = (0.25, 0.04, −0.25)", "valence_spin_splitting_meV": 0, "valence_spin_splitting_coefficient_α_eV_Å": 0, "conduction_spin_splitting_meV": 0, "conduction_spin_splitting_coefficient_α_eV_Å": 0}, "ground_state": {"method": "r²SCAN+rVV10", "program": "dft", "energy_above_hull_meV_per_atom": 490, "magnetic_order": "none"}, "notes_on_the_results": {"notes": ["Without the coupling, neither edge is a threefold level that lies clear of the other bands, so no split-off energy is given."]}, "run_times": {"this_property": ["r²SCAN single point, 2 runs (34 atoms): 11 s (24 k-points) and 11 s (96 k-points) on 16 vCPUs.", "r²SCAN single point with band energies, 2 runs (34 atoms, 24 k-points): 10 s (bands at 46 k-points) and 21 s (bands at 117 k-points) on 16 vCPUs.", "r²SCAN+SOC single point with band energies (34 atoms, 24 k-points, with a search for the band edges over many further k-points): 36 s on 16 vCPUs (AMD EPYC).", "Together these used 24 vCPU-minutes."]}}